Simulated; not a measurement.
{"material": "Ba₀.₅Sr₀.₅Hf₀.₂₅Sn₀.₇₅O₃/SrSn₀.₇₅Ti₀.₂₅O₃ on SrSn₀.₇₅Ti₀.₂₅O₃(001)", "family": "junctions of perovskite oxides", "design": {"substrate": "SrSn0.75Ti0.25O3", "face": "001", "first": "Ba0.5Sr0.5Hf0.25Sn0.75O3", "second": "SrSn0.75Ti0.25O3"}, "junction": "Ba₀.₅Sr₀.₅Hf₀.₂₅Sn₀.₇₅O₃/SrSn₀.₇₅Ti₀.₂₅O₃ on SrSn₀.₇₅Ti₀.₂₅O₃(001)", "structure": "perovskite", "substrate": "SrSn₀.₇₅Ti₀.₂₅O₃", "face": "(001)", "method": {"program": "dft", "version": "0.2.0 for most permittivities and relaxations of superlattices", "settings": "PAW at 520 eV. Each layer is relaxed in r²SCAN as a strained bulk crystal. Its band edges are those of a dielectric-dependent hybrid, which is PBE0 with its share of exact exchange set once to the inverse of the layer's electronic permittivity in r²SCAN. r²SCAN adds the shifts from a finer k-mesh and from spin–orbit coupling. The potentials at the atoms of an r²SCAN superlattice line up the two layers, whose middles are held while the interfaces relax, and the barriers are the mean of its two interfaces'."}, "check_against_measurements": {"summary": "The barrier for holes was compared with five measured junctions (Schafranek et al., 2011; Treske et al., 2015; Baniecki et al., 2017; Kim et al., 2019; Hoffmann et al., 2026), which are too few for a verdict. Two of the five are photoemission values that their authors think 0.3 and 0.4 eV too small, and two more junctions were left out since laboratories disagree. Its mean error was 0.58 eV in a value, more than the measured values' mean size of 0.34 eV, and 0.43 eV in a change between two junctions, which beats predicting no change (0.73 eV) only through one of the five. Two barriers calculated as 1.1 eV were measured as 0.16 and 0.30 eV, and one calculated as −0.54 eV as 0.15 eV. HSE06, which hadn't been chosen beforehand, did better on the same five, with 0.37 eV in a value and 0.16 eV in a change. The barrier for electrons did worse than predicting no change, with a mean error of 1.2 eV on six junctions, whose values were derived from valence offsets and gaps, or from tunnelling fits that their authors call underestimates (Kim et al., 2017 and 2019; Cho et al., 2021). Alloys and the gaps are unchecked.", "properties": {"barrier for holes": {"bar": "missed, with too few cases, an error in a change of 0.43 eV, against a bar of 0.35 and 0.73 for predicting no change, and an error in a value of 0.58 eV, against a bar of 0.17", "least_change_taken_as_resolved": "0.75 eV"}}, "failed": {"barrier for electrons": "an error in a change of 0.83 eV, against a bar of 0.13 and 0.27 for predicting no change"}}, "warnings": "An alloy is one small ordered cell, the interfaces are undoped, and the atoms don't vibrate. Whether a layer could be grown, or would relax its strain, separate or take another structure, is untested. Each bulk layer keeps a centre of inversion, so a ferroelectric is calculated unpolarised. The superlattice's free planes can polarise. In five junctions with a titanate, barring their moves in the plane changed the r²SCAN line-up by up to 0.05 eV. Relaxed in the DFT code's r²SCAN, eleven alloys' lattice constants lay from 0.1% below to 0.8% above the interpolated ones, so an alloy's strains can be out by that much. Two B cations in equal amounts are in rock-salt order, whose gap may be far from a random alloy's. The layers share an AO plane at one interface and a BO₂ plane at the other, and the barriers are the mean of the two. Those planes leave no charge even where the cations' valences differ, so any electron gas is left out.", "definitions": "The barrier for electrons is the second layer's conduction edge less the first's, and that for holes is the first's valence edge less the second's. Of the four methods, the last is the result, and the only one that the check against measurements speaks of. The substrate only sets the lattice in the plane. Strain is positive under tension, against a lattice that in an alloy is interpolated linearly between calculated ones.", "barriers_from_the_first_layer_into_the_second_eV": {"r²SCAN": {"electrons": 0.18, "holes": -0.112}, "HSE06": {"electrons": 0.202, "holes": -0.114}, "dielectric-dependent hybrid": {"electrons": 0.17, "holes": -0.167}, "that hybrid with spin–orbit coupling": {"electrons": 0.168, "holes": -0.165}}, "calculated_alignment": "staggered (type II)", "layers": [{"material": "Ba₀.₅Sr₀.₅Hf₀.₂₅Sn₀.₇₅O₃", "is_an_ordered_model_of_an_alloy": true, "strains_along_the_cell_vectors_in_the_plane_percent": [-2.16, -2.16], "principal_strains_in_the_plane_percent": [-2.16, -2.16], "strain_along_the_growth_percent": 2.06, "mean_bonds_A": {"Hf–O": 2.06, "Sn–O": 2.048}, "mean_B_O_B_angles_degrees": {"in the plane": 162.2, "across the plane": 180.0}, "electronic_permittivity_r2scan": 4.07, "share_of_exact_exchange": 0.245, "orbitals_of_the_edges_r2scan": {"valence": {"O 2p": 0.983, "Ba 5p": 0.01}, "conduction": {"O 2s": 0.236, "O 2p": 0.17, "Hf 6s": 0.03, "Sn 5s": 0.466, "Ba 5s": 0.006, "Ba 6s": 0.045, "Sr 5s": 0.036}}, "gap_eV": {"r²SCAN": 3.504, "HSE06": 4.463, "dielectric-dependent hybrid": 5.154, "that hybrid with spin–orbit coupling": 5.158}, "structure_before_relaxing_A": {"symbols": ["O", "O", "O", "O", "O", "O", "O", "O", "O", "O", "O", "O", "Hf", "Sn", "Sn", "Sn", "Ba", "Sr", "Ba", "Sr"], "cell": [[5.673, 0.0, 0.0], [0.0, 5.673, 0.0], [0.0, 0.0, 8.307935]], "positions": [[1.276425, 1.560075, -0.207689], [4.112925, 1.276425, 0.207689], [1.560075, 4.396575, -0.207689], [4.396575, 4.112925, 0.207689], [0.283663, 0.0, 2.076984], [2.552837, 2.8365, 2.076984], [1.560075, 1.276425, 4.361656], [4.396575, 1.560075, 3.946279], [1.276425, 4.112925, 4.361656], [4.112925, 4.396575, 3.946279], [-0.283663, 0.0, 6.230952], [3.120163, 2.8365, 6.230952], [0.0, 0.0, 0.0], [2.8365, 2.8365, 0.0], [0.0, 0.0, 4.153968], [2.8365, 2.8365, 4.153968], [2.8365, 0.0, 2.076984], [0.0, 2.8365, 2.076984], [2.8365, 0.0, 6.230952], [0.0, 2.8365, 6.230952]]}, "structure_after_relaxing_A": {"symbols": ["O", "O", "O", "O", "O", "O", "O", "O", "O", "O", "O", "O", "Hf", "Sn", "Sn", "Sn", "Ba", "Sr", "Ba", "Sr"], "cell": [[5.673, 0.0, 0.0], [0.0, 5.673, 0.0], [-0.00023, -0.000375, 8.368939]], "positions": [[1.1825, 1.669908, 8.368911], [4.045588, 1.222263, 0.000246], [1.627182, 4.450363, 8.368693], [4.490269, 4.002717, 2.7e-05], [-8.3e-05, -0.00021, 2.09949], [2.836291, 2.836478, 2.102354], [1.613461, 1.222694, 4.184405], [4.502322, 1.665572, 4.184191], [1.170447, 4.007053, 4.184747], [4.059309, 4.449931, 4.184533], [5.672853, -0.000164, 6.269449], [2.836479, 2.836147, 6.266584], [0.0, -0.0, 0.0], [2.8365, 2.8365, 0.0], [-0.000115, -0.000187, 4.184469], [2.836385, 2.836313, 4.184469], [2.836311, -8.2e-05, 2.103072], [0.000368, 2.836526, 2.108938], [2.836459, -0.000292, 6.265867], [-0.000598, 2.8361, 6.260001]]}}, {"material": "SrSn₀.₇₅Ti₀.₂₅O₃", "is_an_ordered_model_of_an_alloy": true, "strains_along_the_cell_vectors_in_the_plane_percent": [0.0, 0.0], "principal_strains_in_the_plane_percent": [0.0, 0.0], "strain_along_the_growth_percent": 0.07, "mean_bonds_A": {"Sn–O": 2.052, "Ti–O": 1.974}, "mean_B_O_B_angles_degrees": {"in the plane": 161.7, "across the plane": 162.0}, "electronic_permittivity_r2scan": 4.24, "share_of_exact_exchange": 0.236, "orbitals_of_the_edges_r2scan": {"valence": {"O 2p": 0.994}, "conduction": {"O 2s": 0.178, "O 2p": 0.18, "Sn 5s": 0.344, "Ti 4s": 0.014, "Ti 3d": 0.201, "Sr 4s": 0.006, "Sr 5s": 0.074}}, "gap_eV": {"r²SCAN": 3.573, "HSE06": 4.551, "dielectric-dependent hybrid": 5.157, "that hybrid with spin–orbit coupling": 5.16}, "structure_before_relaxing_A": {"symbols": ["O", "O", "O", "O", "O", "O", "O", "O", "O", "O", "O", "O", "Sn", "Sn", "Sn", "Ti", "Sr", "Sr", "Sr", "Sr"], "cell": [[5.673, 0.0, 0.0], [0.0, 5.673, 0.0], [0.0, 0.0, 8.023]], "positions": [[1.276425, 1.560075, -0.200571], [4.112925, 1.276425, 0.200571], [1.560075, 4.396575, -0.200571], [4.396575, 4.112925, 0.200571], [0.283656, 0.0, 2.00575], [2.552844, 2.8365, 2.00575], [1.276425, 1.560075, 4.212071], [4.112925, 1.276425, 3.810929], [1.560075, 4.396575, 4.212071], [4.396575, 4.112925, 3.810929], [-0.283656, 0.0, 6.01725], [3.120156, 2.8365, 6.01725], [0.0, 0.0, 0.0], [2.8365, 2.8365, 0.0], [0.0, 0.0, 4.0115], [2.8365, 2.8365, 4.0115], [2.8365, 0.0, 2.00575], [0.0, 2.8365, 2.00575], [2.8365, 0.0, 6.01725], [0.0, 2.8365, 6.01725]]}, "structure_after_relaxing_A": {"symbols": ["O", "O", "O", "O", "O", "O", "O", "O", "O", "O", "O", "O", "Sn", "Sn", "Sn", "Ti", "Sr", "Sr", "Sr", "Sr"], "cell": [[5.673, 0.0, 0.0], [0.0, 5.673, 0.0], [0.005775, -0.037057, 8.0289]], "positions": [[1.192983, 1.612816, 7.779162], [4.022588, 1.187506, 0.23332], [1.656188, 4.448437, 7.79558], [4.485792, 4.023127, 0.249738], [0.336504, 0.047063, 2.013648], [2.544566, 2.859009, 2.063473], [1.381059, 1.503871, 4.23437], [4.153185, 1.359625, 3.802126], [1.52559, 4.276318, 4.226774], [4.297717, 4.132071, 3.794529], [5.342272, -0.08412, 6.015252], [3.13421, 2.776934, 5.965427], [-0.0, -0.0, -0.0], [2.8365, 2.8365, -0.0], [0.002888, -0.018529, 4.01445], [2.839388, 2.817971, 4.01445], [2.859737, -0.113715, 2.058189], [-0.00646, 2.731775, 2.06118], [2.819038, 0.076658, 5.970711], [0.012235, 2.904167, 5.96772]]}}], "superlattice": {"thicknesses_A": {"Ba₀.₅Sr₀.₅Hf₀.₂₅Sn₀.₇₅O₃": 23.0, "SrSn₀.₇₅Ti₀.₂₅O₃": 26.1}, "atoms_held": [1, 3, 6, 8, 11, 14, 17, 20, 23, 26, 29, 31, 34, 36, 39, 42, 45, 48, 51, 53, 56, 59, 63, 66, 70, 73, 76, 79, 82, 85, 89, 92, 95, 98, 102, 105, 108, 111, 115, 118], "structure_before_relaxing_A": {"symbols": ["O", "O", "O", "O", "O", "O", "O", "O", "O", "O", "O", "O", "O", "O", "O", "O", "O", "O", "O", "O", "O", "O", "O", "O", "O", "O", "O", "O", "O", "O", "O", "O", "O", "Hf", "Hf", "Hf", "Sn", "Sn", "Sn", "Sn", "Sn", "Sn", "Sn", "Sn", "Ba", "Ba", "Ba", "Sr", "Sr", "Sr", "Ba", "Ba", "Sr", "Sr", "Sr", "O", "O", "O", "O", "O", "O", "O", "O", "O", "O", "O", "O", "O", "O", "O", "O", "O", "O", "O", "O", "O", "O", "O", "O", "O", "O", "O", "O", "O", "O", "O", "O", "O", "O", "O", "O", "O", "O", "O", "Sn", "Sn", "Sn", "Sn", "Sn", "Sn", "Sn", "Sn", "Sn", "Sn", "Ti", "Ti", "Ti", "Sr", "Sr", "Sr", "Sr", "Sr", "Sr", "Sr", "Sr", "Sr", "Sr", "Sr", "Sr", "Sr"], "cell": [[5.673, 0.0, 0.0], [0.0, 5.673, 0.0], [0.018136, -0.121466, 49.108507]], "positions": [[1.200866, 1.548816, 49.10848], [1.1825, 1.669908, 8.368911], [1.18227, 1.669533, 16.73785], [4.045358, 1.221888, 8.369185], [4.045128, 1.221513, 16.738124], [1.645548, 4.329271, 49.108262], [1.627182, 4.450363, 8.368693], [1.626952, 4.449988, 16.737632], [4.490039, 4.002342, 8.368966], [4.489809, 4.001967, 16.737905], [5.672917, -0.00021, 2.09949], [5.672687, -0.000585, 10.468429], [5.672457, -0.00096, 18.837368], [2.836291, 2.836478, 2.102354], [2.836061, 2.836103, 10.471293], [2.835831, 2.835728, 18.840232], [1.613461, 1.222694, 4.184405], [1.613231, 1.222319, 12.553344], [1.613001, 1.221944, 20.922283], [4.502322, 1.665572, 4.184191], [4.502092, 1.665197, 12.55313], [4.501862, 1.664822, 20.922069], [1.170447, 4.007053, 4.184747], [1.170217, 4.006678, 12.553686], [1.169987, 4.006303, 20.922625], [4.059309, 4.449931, 4.184533], [4.059079, 4.449556, 12.553472], [4.058849, 4.449181, 20.922411], [5.672853, -0.000164, 6.269449], [5.672623, -0.000539, 14.638388], [2.836479, 2.836147, 6.266584], [2.836249, 2.835772, 14.635523], [2.836019, 2.835397, 23.004462], [0.0, -0.0, 0.0], [5.67277, -0.000375, 8.368939], [5.67254, -0.00075, 16.737878], [2.83627, 2.836125, 8.368939], [2.83604, 2.83575, 16.737878], [5.672885, -0.000187, 4.184469], [5.672655, -0.000562, 12.553408], [5.672425, -0.000937, 20.922347], [2.836385, 2.836313, 4.184469], [2.836155, 2.835938, 12.553408], [2.835925, 2.835563, 20.922347], [2.836311, -8.2e-05, 2.103072], [2.836081, -0.000457, 10.472011], [2.835851, -0.000832, 18.84095], [5.673368, 2.836526, 2.108938], [5.673138, 2.836151, 10.477877], [5.672908, 2.835776, 18.846816], [2.836459, -0.000292, 6.265867], [2.836229, -0.000667, 14.634806], [5.672402, 2.8361, 6.260001], [5.672172, 2.835725, 14.62894], [5.671942, 2.83535, 22.997879], [1.188019, 1.639578, 24.772069], [1.193794, 1.602521, 32.800969], [1.199569, 1.565464, 40.829869], [4.023399, 1.177211, 25.255127], [4.029174, 1.140154, 33.284027], [4.034949, 1.103097, 41.312927], [4.022588, 1.187506, 0.23332], [1.651224, 4.475199, 24.788487], [1.656999, 4.438142, 32.817387], [1.662774, 4.401085, 40.846287], [4.486603, 4.012832, 25.271545], [4.492378, 3.975775, 33.300445], [4.498153, 3.938718, 41.329345], [4.485792, 4.023127, 0.249738], [0.337315, 0.036768, 27.035455], [0.34309, -0.000289, 35.064355], [0.348865, -0.037346, 43.093255], [2.545377, 2.848714, 27.08528], [2.551152, 2.811657, 35.11418], [2.556927, 2.7746, 43.14308], [1.38187, 1.493576, 29.256177], [1.387645, 1.456519, 37.285077], [1.39342, 1.419462, 45.313977], [4.153996, 1.34933, 28.823933], [4.159771, 1.312273, 36.852833], [4.165546, 1.275216, 44.881733], [1.526401, 4.266023, 29.248581], [1.532176, 4.228966, 37.277481], [1.537951, 4.191909, 45.306381], [4.298528, 4.121776, 28.816336], [4.304303, 4.084719, 36.845236], [4.310078, 4.047662, 44.874136], [5.337308, 5.615642, 23.008159], [5.343083, 5.578585, 31.037059], [5.348858, 5.541528, 39.065959], [5.354633, 5.504471, 47.094859], [3.135021, 2.766639, 30.987234], [3.140796, 2.729582, 39.016134], [3.146571, 2.692525, 47.045034], [5.673811, -0.010295, 25.021807], [5.679586, -0.047352, 33.050707], [5.685361, -0.084409, 41.079607], [2.837311, 2.826205, 25.021807], [2.843086, 2.789148, 33.050707], [2.848861, 2.752091, 41.079607], [2.8365, 2.8365, 0.0], [5.676699, -0.028824, 29.036257], [5.682474, -0.065881, 37.065157], [5.688249, -0.102938, 45.094057], [2.840199, 2.807676, 29.036257], [2.845974, 2.770619, 37.065157], [2.851749, 2.733562, 45.094057], [2.860548, 5.54899, 27.079996], [2.866323, 5.511933, 35.108896], [2.872098, 5.474876, 43.137796], [5.667351, 2.72148, 27.082987], [5.673126, 2.684423, 35.111887], [5.678901, 2.647366, 43.140787], [2.814074, 0.10342, 22.963618], [2.819849, 0.066363, 30.992518], [2.825624, 0.029306, 39.021418], [2.831399, -0.007751, 47.050318], [0.013046, 2.893872, 30.989527], [0.018821, 2.856815, 39.018427], [0.024596, 2.819758, 47.047327]]}, "structure_after_relaxing_A": {"symbols": ["O", "O", "O", "O", "O", "O", "O", "O", "O", "O", "O", "O", "O", "O", "O", "O", "O", "O", "O", "O", "O", "O", "O", "O", "O", "O", "O", "O", "O", "O", "O", "O", "O", "Hf", "Hf", "Hf", "Sn", "Sn", "Sn", "Sn", "Sn", "Sn", "Sn", "Sn", "Ba", "Ba", "Ba", "Sr", "Sr", "Sr", "Ba", "Ba", "Sr", "Sr", "Sr", "O", "O", "O", "O", "O", "O", "O", "O", "O", "O", "O", "O", "O", "O", "O", "O", "O", "O", "O", "O", "O", "O", "O", "O", "O", "O", "O", "O", "O", "O", "O", "O", "O", "O", "O", "O", "O", "O", "O", "Sn", "Sn", "Sn", "Sn", "Sn", "Sn", "Sn", "Sn", "Sn", "Sn", "Ti", "Ti", "Ti", "Sr", "Sr", "Sr", "Sr", "Sr", "Sr", "Sr", "Sr", "Sr", "Sr", "Sr", "Sr", "Sr"], "cell": [[5.673, 0.0, 0.0], [0.0, 5.673, 0.0], [0.018136, -0.121466, 49.108507]], "positions": [[1.209853, 1.557286, 49.002653], [1.1825, 1.669908, 8.368911], [1.176375, 1.671296, 16.711702], [4.045358, 1.221888, 8.369185], [4.05006, 1.234563, 16.761402], [1.68944, 4.378302, 48.962779], [1.627182, 4.450363, 8.368693], [1.621184, 4.45165, 16.713446], [4.490039, 4.002342, 8.368966], [4.475814, 4.01205, 16.757201], [5.747455, 0.040817, 2.117095], [5.672687, -0.000585, 10.468429], [5.725945, -0.028613, 18.835104], [2.689832, 2.834682, 2.104644], [2.836061, 2.836103, 10.471293], [2.724916, 2.839239, 18.840937], [1.605155, 1.226955, 4.238959], [1.613231, 1.222319, 12.553344], [1.653959, 1.175127, 21.06014], [4.481463, 1.652838, 4.153457], [4.502092, 1.665197, 12.55313], [4.531414, 1.690341, 20.776992], [1.167245, 4.010992, 4.240787], [1.170217, 4.006678, 12.553686], [1.162936, 3.995824, 20.992546], [4.069483, 4.433807, 4.141373], [4.059079, 4.449556, 12.553472], [4.005903, 4.495722, 20.902092], [5.647022, 0.005458, 6.273789], [5.672623, -0.000539, 14.638388], [2.876615, 2.838786, 6.269576], [2.836249, 2.835772, 14.635523], [3.049221, 2.773604, 22.975808], [-0.006036, 0.010138, 0.025794], [5.67277, -0.000375, 8.368939], [5.674304, 0.002351, 16.735785], [2.83627, 2.836125, 8.368939], [2.82706, 2.838945, 16.737685], [5.673873, 7.2e-05, 4.194315], [5.672655, -0.000562, 12.553408], [5.665757, 0.000532, 20.916595], [2.824429, 2.83547, 4.188093], [2.836155, 2.835938, 12.553408], [2.843159, 2.831082, 20.921904], [2.83871, -0.001747, 2.100814], [2.836081, -0.000457, 10.472011], [2.833846, 0.011077, 18.851789], [5.693052, 2.821791, 2.150985], [5.673138, 2.836151, 10.477877], [5.691037, 2.86212, 18.815652], [2.837764, -0.007998, 6.266503], [2.836229, -0.000667, 14.634806], [5.658653, 2.825583, 6.266324], [5.672172, 2.835725, 14.62894], [5.645856, 2.842286, 22.947454], [1.140701, 1.667351, 24.855294], [1.193794, 1.602521, 32.800969], [1.197733, 1.569141, 40.827074], [3.991963, 1.129359, 25.204141], [4.029174, 1.140154, 33.284027], [4.031047, 1.098496, 41.301056], [4.012703, 1.197165, 0.048427], [1.682541, 4.491524, 24.838535], [1.656999, 4.438142, 32.817387], [1.667644, 4.405942, 40.856209], [4.50711, 3.972802, 25.184138], [4.492378, 3.975775, 33.300445], [4.503153, 3.936348, 41.329245], [4.528646, 3.982745, 0.186501], [0.29402, -0.002149, 27.030975], [0.34309, -0.000289, 35.064355], [0.339255, -0.022596, 43.087478], [2.577368, 2.844469, 27.087334], [2.551152, 2.811657, 35.11418], [2.568827, 2.752934, 43.136278], [1.389672, 1.478324, 29.237724], [1.387645, 1.456519, 37.285077], [1.425252, 1.385737, 45.31074], [4.162649, 1.354599, 28.830915], [4.159771, 1.312273, 36.852833], [4.192409, 1.295594, 44.917129], [1.516452, 4.252477, 29.242471], [1.532176, 4.228966, 37.277481], [1.508496, 4.156424, 45.262701], [4.285818, 4.1259, 28.833012], [4.304303, 4.084719, 36.845236], [4.283487, 4.073613, 44.87849], [5.460417, 5.66923, 22.967021], [5.347431, 5.580816, 31.037485], [5.348858, 5.541528, 39.065959], [5.449245, 5.496897, 47.090728], [3.130076, 2.761531, 30.988665], [3.140796, 2.729582, 39.016134], [3.094577, 2.747097, 47.03303], [5.680443, -0.026893, 25.003943], [5.679586, -0.047352, 33.050707], [5.685143, -0.081961, 41.076065], [2.824037, 2.804498, 25.02895], [2.843086, 2.789148, 33.050707], [2.851159, 2.752356, 41.076861], [2.853418, 2.855823, 0.000593], [5.672977, -0.033663, 29.035478], [5.682474, -0.065881, 37.065157], [5.693679, -0.109355, 45.085763], [2.84682, 2.805057, 29.04052], [2.845974, 2.770619, 37.065157], [2.844729, 2.73194, 45.089648], [2.844906, 5.552993, 27.083012], [2.866323, 5.511933, 35.108896], [2.870467, 5.488641, 43.13352], [5.671842, 2.728027, 27.074028], [5.673126, 2.684423, 35.111887], [5.683709, 2.656768, 43.14457], [2.864488, 0.012378, 22.986254], [2.820024, 0.058983, 30.989586], [2.825624, 0.029306, 39.021418], [2.860492, -0.05055, 47.021204], [0.01346, 2.885897, 30.985551], [0.018821, 2.856815, 39.018427], [0.018089, 2.78059, 47.05808]]}}, "run_times": ["r²SCAN relaxation of a strained layer in the DFT code, 4 runs (20 atoms): 67 to 99 s each on 16 vCPUs (Intel Xeon).", "r²SCAN bands and permittivity of a strained layer in the DFT code, 2 runs (20 atoms): 159 to 164 s each on 16 vCPUs (Intel Xeon).", "r²SCAN, HSE06, dielectric-dependent hybrid and spin–orbit levels of a strained layer in the DFT code, 2 runs (20 atoms): 266 to 335 s each on 16 vCPUs (Intel Xeon).", "r²SCAN relaxation of the superlattice (120 atoms): 430 s on 16 vCPUs (Intel Xeon)."]}